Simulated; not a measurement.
{"formula": "ScMg5Ag6", "space_group": "Immm", "property": "Bader charges", "method": {"name": "r²SCAN, with Bader's analysis of the density", "program": "our DFT code", "known_error": "In our tests on over 100 crystals, our DFT code's and VASP's mean charges of an element differed by 0.01 e in the median, and by about 0.3 e at most, in perchlorates, where our DFT code's match a calculation with all the electrons."}, "notes": ["Sites are numbered by element in the order of the structure's list, and are given only where an element's atoms differ by 0.05 e or more.", "A Bader charge is not an oxidation state: in a salt it's usually smaller, and in an alloy it also counts how the atoms share the space.", "Our own script averages the atoms' charges, and gives any maximum of the density on a bond between two like atoms of a non-metal or metalloid to those atoms.", "Electrons between the atoms, as in an electride, count as an atom's unless the density has a maximum there."], "values": {"mean_charges_e": {"Sc": 1.55, "Mg": 1.55, "Ag": -1.55}, "charges_of_unlike_sites_e": {"Ag1": -1.6, "Ag2": -1.53}, "mean_basin_volumes_Å3": {"Sc": 11.7, "Mg": 6.4, "Ag": 29.6}}, "structure": {"cell": {"a": 4.723, "b": 6.642, "c": 14.099}, "sites": [["Sc", "2a", 0, 0, 0], ["Mg", "2d", 0.5, 0, 0.5], ["Mg", "4i", 0, 0, 0.3338], ["Mg", "4j", 0.5, 0, 0.1652], ["Ag", "4h", 0, 0.2492, 0.5], ["Ag", "8l", 0, 0.2524, 0.168]], "relaxed_in": "r²SCAN", "starting_structure": "a calculated one from the Alexandria database"}, "ground_state": {"method": "r²SCAN", "program": "our DFT code", "energy_above_hull_meV_per_atom": 21, "magnetic_order": "none"}, "run_times": {"this_property": ["Our DFT code, r²SCAN single point with Bader charges (12 atoms, 432 k-points): 13 s on 16 vCPUs (AMD EPYC)."]}}